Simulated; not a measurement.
{"formula": "MgIr2O6", "space_group": "P4_2/mnm", "property": "surface energy and work function", "of": {"face": "(0 0 1)", "termination": "half a plane of MgO2, with IrO2 at 1.57 Å beneath it as cut"}, "method": {"name": "r²SCAN on a slab", "program": "dft", "known_error": "In our r²SCAN tests on four faces of Fe and Ni, work functions were 0.25 to 1.0 eV too low, and Fe's mean surface energy matched measurement; other magnets' are untested."}, "notes": ["The slab was started in the crystal's magnetic order, and no other was tried at the face.", "The surface stress is rough: in our test on one face of a metal, it went from 0.8 to 1.9 N/m with the mesh and the thickness.", "The moments are sizes, for each element's outermost atoms, however deep those lie. Each is within a sphere whose radius is about 0.4 of its atom's shortest bond, so a change in that bond at the face changes the value by that alone.", "The cut leaves half of one plane on each side, and a face that ends in a whole plane can have very different values.", "The cut breaks 9.8 Ir–O (1.96 Å) and 9.8 Mg–O (2.02 Å) bonds per nm², for the two new faces together.", "The slab is bare and stoichiometric. A learned potential (PET-OMat) chose its cut and starting positions, from which r²SCAN relaxed it. A reconstruction may have been missed, and no other thickness was tried.", "The values leave out spin–orbit coupling.", "The remaining notes are on the crystal's structure and ground state.", "Without a U, r²SCAN can turn an insulating oxide or halide with moments into a metal.", "The magnetic orders were compared without spin–orbit coupling, which is strong on Ir, and can change which is lowest.", "r²SCAN can give a metal moments that are too large, or that the real one lacks, and can choose the wrong order."], "caution": "The crystal's structure or ground state is in some doubt; see the notes after the results.", "values": {"surface_energy_J_per_m2": 1.95, "work_function_eV": 5.09, "tensile_surface_stress_averaged_over_directions_N_per_m": 1.5, "outer_atoms_move_out_from_slab_middle_A": {"Mg": -0.16, "O": -0.04}, "moment_within_spheres_of_topmost_atoms_μB": {"Ir": 0.26}, "their_moment_within_spheres_in_the_crystal_μB": {"Ir": 0.38}}, "structure": {"cell": {"a": 4.519, "c": 9.289}, "sites": [["Mg", "2a", 0, 0, 0], ["Ir", "4e", 0, 0, 0.3318], ["O", "4f", 0.3137, 0.3137, 0], ["O", "8j", 0.3008, 0.3008, 0.3306]], "relaxed_in": "r²SCAN", "starting_structure": "a guess, made by putting other elements into another crystal's structure, and relaxing or resizing it with learned potentials", "slab": {"atoms": 72, "thickness_A": 18.6, "surface_cell": {"a": 4.52, "b": 9.04, "gamma": 90.0}}}, "ground_state": {"method": "r²SCAN", "program": "dft", "energy_above_hull_meV_per_atom": 0, "magnetic_order": "antiferromagnetic"}, "notes_on_the_results": {"notes": ["Another cut of this face gives 2.15 J/m², as the mean of its two sides.", "The remaining notes are on the crystal's structure and ground state.", "Spin–orbit coupling takes the ground state's density of states at the Fermi level from 0.22 to 0.16 per eV per atom.", "By the formula's charges, its Ir has four 5d electrons, and in an octahedron spin–orbit coupling usually leaves such an ion with no moment (J = 0). So the real crystal may well have no moments on Ir, and no order of them. In our tests K₂OsBr₆ and Ba₂YIrO₆ kept their moments even with the coupling, though both are really non-magnetic (Warzanowski et al., doi:10.1103/PhysRevB.108.125120, 2023; and Hammerath et al., arXiv:1707.06027, 2017).", "Spin–orbit coupling takes the ground state's largest spin moment from 0.38 to 0.14 μB."]}, "run_times": {"this_property": ["The learned potential PET-OMat, first guess at the structure, which DFT may not use (18 atoms): 10 s on 4 vCPUs (AMD EPYC).", "The learned potential PET-OMat, screening and relaxations of candidate slabs, 4 runs: from 90 s (at most 96 atoms, 1 face) to 6.1 min (at most 96 atoms, 10 faces) on 16 vCPUs (AMD EPYC), summing to 14 min.", "r²SCAN relaxation in a fixed cell, 5 runs (spin-polarised, cell with vacuum): from 63 s (36 atoms, 64 k-points, 5 steps) to 5.6 min (72 atoms, 32 k-points, 8 steps) on 16 vCPUs (AMD EPYC), summing to 18 min.", "r²SCAN single point, 8 runs (spin-polarised): from 36 s (18 atoms, 1,008 k-points) to 5.7 min (72 atoms, 72 k-points, cell with vacuum) on 16 vCPUs (AMD EPYC), summing to 21 min.", "Together these used 14 vCPU-hours.", "These runs were for 4 cuts of its faces together."]}}